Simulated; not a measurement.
{"formula": "Zr2V3Ir", "space_group": "P6_3/mmc", "property": "relaxed structure and formation energy", "method": {"name": "r²SCAN", "program": "dft", "known_error": "On alloys and other crystals with few anions or none in our tests, it missed measured formation enthalpies by 0.05 eV per atom and volumes by 1.5% on average. Its competing phases and elements may have used any of our builds. Put on one zero, their energies agreed within 0.13 meV per atom in nine of ten, but about one magnetic run in fifty ended in another state."}, "notes": ["A learned potential took the relaxation's first steps, and DFT finished it. No distortion of lower symmetry was looked for, except any that an order of spins or orbitals brings, so the crystal may be unstable against one.", "The values with spin–orbit coupling rest on a further run, with no atom moved. All the others leave it out.", "The hull is built from a list of measured and predicted phases of these elements, in the same method. Most of those were relaxed by a learned potential and then loosely by DFT, which in a few left the potential's cell as it was.", "In our tests the cohesive energies of 22 transition metals missed by 0.4 eV per atom on average, and a compound carries its elements' errors in proportion.", "The states at the Fermi level are averaged over about 0.1 eV.", "The formation energy is relative to ω-Zr (lower in r²SCAN than its usual form), bcc V and fcc Ir."], "structure": {"cell": {"a": 5.19, "c": 8.49}, "sites": [["Zr", "4f", "1/3", "2/3", 0.0591], ["V", "6h", 0.8301, 0.6602, 0.25], ["Ir", "2a", 0, 0, 0]], "relaxed_in": "r²SCAN", "before_relaxation": {"source": "a calculated one, made by putting other elements into a structure from the Materials Project or the Crystallography Open Database and relaxing it with the learned potential PET-OMat", "space_group": "P6_3/mmc", "cell": {"a": 5.203, "c": 8.521}, "sites": [["Zr", "4f", "1/3", "2/3", 0.0595], ["V", "6h", 0.8292, 0.6584, 0.25], ["Ir", "2a", 0, 0, 0]]}}, "values": {"formation_energy_eV_per_atom": -0.449, "energy_above_hull_meV_per_atom": 26, "cohesive_energy_eV_per_atom": 5.87, "band_gap_eV": 0.0, "states_at_fermi_level_per_eV_per_atom": 0.76, "unenhanced_sommerfeld_coefficient_mJ_per_K2_per_mol_of_atoms": 1.79, "density_g_per_cm3": 8.85, "volume_Å3_per_atom": 16.5, "magnetic_order": "none", "formation_energy_with_spin_orbit_eV_per_atom": -0.456, "band_gap_with_spin_orbit_eV": 0.0, "states_at_fermi_level_with_spin_orbit_per_eV_per_atom": 0.79, "dimensions_of_bonding": 3, "is_polar": false, "nearest_neighbours_Å": {"V–V": 2.54, "V–Ir": 2.62, "Zr–V": 3.01}, "neighbours": {"Zr": "9 V (3 at 3.01 and 6 at 3.06 Å), 3 Ir at 3.04 Å and 4 Zr (3 at 3.16 and 1 at 3.24 Å)", "V": "4 V (2 at 2.54 and 2 at 2.65 Å), 2 Ir at 2.62 Å and 6 Zr (2 at 3.01 and 4 at 3.06 Å) [icosahedron]", "Ir": "6 V at 2.62 Å and 6 Zr at 3.04 Å [icosahedron]"}, "lowest_mixture_of_other_formulas": [{"formula": "V7Ir", "space_group": "I4/mmm", "share_of_atoms": 0.571, "formation_energy_eV_per_atom": -0.31, "structure_is_from": "Alexandria"}, {"formula": "Zr2Ir", "space_group": "Pnma", "share_of_atoms": 0.286, "formation_energy_eV_per_atom": -0.765, "structure_is_from": "Alexandria"}, {"formula": "Zr", "share_of_atoms": 0.143}], "energy_above_that_mixture_meV_per_atom": -54}, "notes_on_the_results": {"notes": ["The crystal lies 26 meV per atom above another structure of this formula, one from Alexandria in space group R-3m. That structure has a formation energy of −0.476 eV per atom and 16.5 Å³ per atom, and is listed with 6 atoms in its primitive cell. On its own mesh of k-points, that structure's gap is zero in r²SCAN.", "No lower state came from starting with parallel or opposed spins."]}, "run_times": {"relaxation_and_ground_state": ["r²SCAN single point, 10 runs: from 5 s (12 atoms, 240 k-points, light settings) to 1.9 min (24 atoms, 120 k-points, spin-polarised, light settings) on 4 vCPUs, summing to 5.2 min.", "r²SCAN single point (12 atoms, 245 k-points, spin-polarised, light settings): 12 s on 16 vCPUs (AMD EPYC).", "r²SCAN single point (24 atoms, 120 k-points, spin-polarised, light settings): 4 s on one H100 GPU.", "r²SCAN relaxation (12 atoms, 245 k-points, 6 steps): 21 s on 4 vCPUs (Intel Xeon 6975P-C).", "r²SCAN single point with band energies (12 atoms, 320 k-points, bands at 125 k-points): 10 s on 16 vCPUs (AMD EPYC).", "r²SCAN single point with density of states (12 atoms, 144 k-points, 1,152-point k-mesh for the density of states): 64 s on 4 vCPUs (AMD EPYC 7R43).", "r²SCAN+SOC single point with density of states (12 atoms, 144 k-points, 1,152-point k-mesh for the density of states): 28 s on 16 vCPUs (Intel Xeon 6975P-C).", "Together these used 40 vCPU-minutes and 4 s of an H100."]}}